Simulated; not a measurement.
{"material": "amorphous Ta₅₉Y₂₂Si₁₉ oxide", "nominal_atomic_percent": {"O": 68.6, "Si": 5.97, "Ta": 18.52, "Y": 6.91}, "how_its_cells_were_made": "The learned potential PET-MAD-S 1.6 cooled 6 melts of about 102 atoms (starting temperature 3900 to 4500 K) at 87 to 99 K/ps, with its pressure corrected to DFT's, to 45% of their starting temperature, and then to 300 K in a few ps. VASP, in r²SCAN+rVV10 without spin, then relaxed each glass's atoms and volume at 0 K. Springs kept the hot anions from pairing. So fast a quench leaves more disorder than a real glass has, and the composition may really crystallise or unmix.", "cell": "Number 2 of 6. One cell's values scatter about the glass's.", "atoms_in_the_cell": {"O": 70, "Si": 6, "Ta": 19, "Y": 7}, "structure": {"method": "A learned potential's quench, last relaxed in r²SCAN+rVV10 by our DFT code.", "cubic_cell_side_angstrom": 11.391, "positions_angstrom": {"O": [[11.18, 3.37, 0.47], [5.33, 0.16, 3.83], [8.44, 6.32, 7.37], [10.45, 8.33, 8.58], [1.66, 1.34, 1.28], [3.78, 5.31, 11.12], [1.07, 5.05, 5.19], [10.93, 5.38, 7.85], [8.55, 9.0, 6.45], [2.18, 7.98, 11.21], [6.62, 6.05, 11.21], [6.04, 3.1, 3.44], [1.25, 9.01, 2.11], [6.86, 4.94, 8.87], [1.66, 5.99, 9.07], [10.13, 10.98, 10.05], [8.85, 6.73, 1.47], [10.6, 2.47, 8.75], [10.58, 0.45, 1.43], [4.78, 7.11, 9.49], [3.86, 3.68, 5.18], [5.99, 10.74, 0.01], [5.69, 3.45, 11.03], [8.28, 3.67, 10.77], [0.75, 6.49, 1.43], [0.72, 0.88, 3.75], [9.74, 7.09, 4.47], [4.62, 8.94, 4.18], [7.02, 9.78, 4.19], [7.44, 10.11, 9.38], [0.82, 7.62, 6.62], [1.83, 3.87, 7.39], [2.09, 9.53, 5.08], [9.0, 0.69, 6.83], [8.26, 4.4, 1.73], [6.26, 5.19, 6.36], [2.82, 5.01, 2.55], [5.2, 0.03, 8.96], [11.35, 10.45, 6.86], [7.35, 7.18, 3.86], [9.87, 2.42, 3.0], [7.93, 1.04, 3.61], [8.27, 4.28, 4.23], [6.26, 8.63, 1.74], [1.06, 3.35, 3.15], [3.74, 7.66, 2.24], [3.49, 1.99, 7.8], [2.77, 10.88, 7.31], [9.68, 9.9, 3.89], [5.29, 10.4, 6.27], [5.7, 5.67, 2.17], [7.25, 1.93, 1.21], [8.41, 7.23, 10.09], [11.06, 8.69, 0.17], [8.45, 9.93, 0.79], [10.61, 5.15, 3.02], [3.15, 10.52, 2.6], [3.13, 6.26, 6.88], [4.66, 6.39, 4.54], [8.29, 3.67, 7.08], [2.38, 8.63, 8.48], [1.7, 7.15, 3.92], [10.13, 5.58, 10.35], [4.27, 4.41, 8.43], [3.87, 2.08, 2.6], [2.31, 3.19, 9.89], [7.16, 1.38, 10.03], [5.48, 1.6, 6.16], [3.06, 1.24, 4.83], [10.81, 2.41, 5.78]], "Si": [[7.47, 5.02, 7.41], [2.99, 3.36, 8.48], [5.54, 10.16, 4.71], [0.94, 7.99, 0.9], [7.11, 2.61, 11.1], [6.48, 11.28, 9.96]], "Ta": [[4.39, 0.38, 7.33], [1.18, 5.84, 6.92], [10.19, 10.38, 0.34], [8.91, 5.82, 3.26], [4.86, 2.01, 4.45], [1.16, 5.53, 3.09], [8.47, 5.53, 0.03], [2.67, 8.71, 3.37], [9.7, 6.72, 8.75], [8.61, 8.63, 4.69], [5.26, 5.22, 10.0], [7.96, 2.86, 2.94], [9.65, 2.39, 7.22], [1.49, 9.48, 6.83], [4.44, 5.31, 5.94], [0.05, 2.28, 1.87], [2.85, 7.3, 9.62], [5.54, 7.31, 2.92], [2.46, 0.78, 2.89]], "Y": [[9.99, 0.56, 4.45], [0.33, 4.02, 9.83], [6.91, 10.98, 2.08], [6.91, 8.54, 11.05], [9.38, 10.23, 8.08], [4.39, 4.05, 1.54], [1.52, 2.82, 5.29]]}}, "density": {"method": "The volume that VASP's r²SCAN+rVV10 gave after the learned potential's quench.", "known_error": "It was 4% from the measured density (root mean square) in 45 oxide glasses and dense films.", "g_per_cm3": 6.01}, "thermal_conductivity": {"method": "Calculated by the harmonic theory of Allen and Feldman, in r²SCAN+rVV10 without spin, by our plane-wave PAW DFT code. That relaxed the cell's atoms again at its volume, to 0.003 eV/Å, and found its force constants by perturbation theory, at 500 eV and Γ. They were interpolated to 4×4×4 wavevectors, with the long-ranged forces of the Born charges. A mode's diffusivity sums its couplings to the others by the heat flux, and we gave that sum's delta function a Gaussian's standard deviation of 1.1 meV, which is four spacings of the lower half of the modes. The modes have Bose–Einstein statistics, and the structure is frozen at every temperature. Anharmonicity, the long free paths of sound waves, any electrons' heat and a film's interfaces are left out.", "known_error": "It usually reads low, and it failed its check on films. For about 55 bulk oxide glasses at room temperature, it gave a median 0.8 of the measured value, and 0.65 to 1.1 for eight in ten. About a quarter of those were measured as diffusivities, which we multiplied by our own heat capacities. For 19 oxide and nitride films the median was 0.8 too, but that range was 0.5 to 1.6, and it predicted the changes between one laboratory's films no better than assuming none. In–Zn and In–Ga–Zn oxides read 0.45 to 0.75, and no oxide of Hf or Zr could be checked. Other temperatures are nearly unchecked, and the cold values can be much lower still, as Si₃N₄'s was at 100 K.", "cautions": ["Some of these results are doubtful; see the notes after them."], "at_300_k_w_per_m_k": 0.613, "along_x_y_and_z_at_300_k_w_per_m_k": [0.615, 0.653, 0.572], "by_temperature_w_per_m_k": {"100 K": 0.343, "150 K": 0.448, "200 K": 0.52, "250 K": 0.573, "300 K": 0.613, "400 K": 0.668, "500 K": 0.7, "600 K": 0.721}, "notes_on_the_results": {"cautions": ["In this cell, some interpolated modes away from Γ are imaginary, and are left out."]}}, "dielectric_response": {"method": "Perturbation theory in r²SCAN+rVV10 by our DFT code, on a shifted 2×2×2 mesh, with the ions' part from the harmonic modes at Γ. One soft mode can dominate that part in a cell.", "known_error": "These weren't themselves checked against measurements. In 356 oxide cells both constants were a median 2% above those of a method in VASP, whose static constant erred by about 25% against measured oxides. That one was 1.6 to 1.8 times too high for five of nine films with much La or Zr, and only 0.4 to 0.6 of the four highest measured constants, those of Nb₂O₅, SrTa₂O₆, LaLuO₃ and a bismuth borate.", "electronic_dielectric_constant": 3.57, "static_dielectric_constant": 12.3, "mean_born_charges_e": {"O": -2.21, "Si": 3.73, "Ta": 5.45, "Y": 4.05}}, "run_times": ["r²SCAN+rVV10 relaxation, perturbation theory with a field and Allen–Feldman sums in our DFT code (102 atoms): 638 s on 16 vCPUs (AMD EPYC)."]}